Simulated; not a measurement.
{"formula": "Mg8AgAl2", "space_group": "Immm", "property": "Bader charges", "method": {"name": "r²SCAN, with Bader's analysis of the density", "program": "our DFT code", "known_error": "In our tests on over 100 crystals, our DFT code's and VASP's mean charges of an element differed by 0.01 e in the median, and by about 0.3 e at most, in perchlorates, where our DFT code's match a calculation with all the electrons."}, "notes": ["Sites are numbered by element in the order of the structure's list, and are given only where an element's atoms differ by 0.05 e or more.", "A Bader charge is not an oxidation state: in a salt it's usually smaller, and in an alloy it also counts how the atoms share the space.", "Our own script averages the atoms' charges, and gives any maximum of the density on a bond between two like atoms of a non-metal or metalloid to those atoms.", "Electrons between the atoms, as in an electride, count as an atom's unless the density has a maximum there."], "structure": {"cell": {"a": 4.781, "b": 6.763, "c": 14.131}, "sites": [["Mg", "4g", 0, 0.2656, 0], ["Mg", "4i", 0, 0, 0.1732], ["Mg", "8l", 0, 0.2325, 0.3544], ["Ag", "2b", 0, 0.5, 0.5], ["Al", "4j", 0.5, 0, 0.3185]], "relaxed_in": "r²SCAN", "starting_structure": "a calculated one from the Alexandria database"}, "values": {"mean_charges_e": {"Mg": 1.37, "Ag": -3.84, "Al": -3.55}, "charges_of_unlike_sites_e": {"Mg1": 1.39, "Mg2": 1.28, "Mg3": 1.4}, "mean_basin_volumes_Å3": {"Mg": 8.5, "Ag": 53.5, "Al": 53.4}}, "ground_state": {"method": "r²SCAN", "program": "our DFT code", "energy_above_hull_meV_per_atom": 44, "magnetic_order": "none"}, "run_times": {"this_property": ["Our DFT code, r²SCAN single point with Bader charges (11 atoms, 432 k-points): 11 s on 16 vCPUs (AMD EPYC)."]}}